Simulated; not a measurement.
{"formula": "CuInS2", "space_group": "R3m", "property": "Seebeck coefficient against doping and temperature", "of": {"carriers": "electrons"}, "method": {"name": "Boltzmann equation at a constant relaxation time, on HSE06's bands with spin–orbit coupling", "program": "The DFT code and BoltzTraP2 26.3.1", "known_error": "In our tests on five undoped semimetals at 300 K, it had the wrong sign in two, and missed the measured coefficients by 8 to 79 μV/K, while it gave another, Fe₂VAl, a false gap of about 1 eV. In later tests with the DFT code on ScAs and WSi₂, whose bands overlap by over 1 eV, it had the right signs, and missed their small coefficients by up to 7 μV/K. In our tests on 16 doped crystals with gaps under 1 eV in r²SCAN, it missed 66 measured coefficients by 20 μV/K in the median, and nine in ten by under 70. Our tests had bands that were fitted to HSE06's levels at fewer k-points."}, "notes": ["The undoped values hang on the gap, and the coefficient above all on the assumption that electrons and holes have the same relaxation time.", "Each mass is that of one parabolic band with as many electrons and the same conductivity or Seebeck coefficient. Those are of the electrons alone, and count the undoped crystal's own among them.", "The values without an axis are for grains of all orientations side by side.", "While one sign of carrier conducts, the coefficient depends on how the relaxation time changes with energy, and not on its length. The second set of values has scattering in proportion to the density of states, which in doped crystals missed measurements by more, nearly always falling short, and sometimes had the wrong sign.", "Doping only moves the Fermi level in the static crystal's bands, which is crude at 10²¹ per cm³. Phonon drag and polarons are left out, and whether the crystal can be so doped or so heated isn't calculated.", "The remaining notes are on the crystal's structure and ground state.", "r²SCAN puts Cu's and Ag's filled d levels too high, so such a compound's gap is typically 0.6 to 1.1 eV too narrow, and can close."], "caution": "Some of these results are doubtful; see the notes after them.", "values": {"net_doping_per_cm3": [1e+18, 1e+19, 1e+20, 1e+21], "seebeck_coefficient_microvolt_per_K": {"300 K": [-58, -85, -31, null], "600 K": [-40, -70, -61, null], "900 K": [-32, -49, -84, null]}, "seebeck_coefficient_with_scattering_by_density_of_states_microvolt_per_K": {"300 K": [-91, -48, -10, null], "600 K": [-82, -71, -22, null], "900 K": [-78, -74, -35, null]}, "seebeck_coefficient_by_axis_microvolt_per_K": {"a": {"300 K": [-38, -78, -31, null], "600 K": [-8, -46, -60, null], "900 K": [5, -17, -80, null]}, "c": {"300 K": [-137, -107, -32, null], "600 K": [-146, -137, -63, null], "900 K": [-148, -143, -91, null]}}, "conductivity_over_relaxation_time_1e18_per_ohm_m_s": {"300 K": [0.83, 1.6, 10, null], "600 K": [2.3, 2.7, 9.9, null], "900 K": [4.4, 4.6, 9.9, null]}, "conductivity_over_relaxation_time_by_axis_1e18_per_ohm_m_s": {"a": {"300 K": [1.0, 1.8, 10, null], "600 K": [2.7, 3.0, 10, null], "900 K": [5.0, 5.1, 10, null]}, "c": {"300 K": [0.51, 1.2, 9.6, null], "600 K": [1.6, 2.1, 9.4, null], "900 K": [3.1, 3.5, 9.3, null]}}, "undoped_seebeck_coefficient_microvolt_per_K": {"300 K": -46, "600 K": -36, "900 K": -29}, "undoped_seebeck_coefficient_with_scattering_by_density_of_states_microvolt_per_K": {"300 K": -96, "600 K": -83, "900 K": -79}, "undoped_seebeck_coefficient_by_axis_microvolt_per_K": {"a": {"300 K": -24, "600 K": -3, "900 K": 8}, "c": {"300 K": -136, "600 K": -147, "900 K": -148}}, "undoped_conductivity_over_relaxation_time_1e18_per_ohm_m_s": {"300 K": 0.79, "600 K": 2.3, "900 K": 4.3}, "undoped_conductivity_over_relaxation_time_by_axis_1e18_per_ohm_m_s": {"a": {"300 K": 0.96, "600 K": 2.7, "900 K": 5.0}, "c": {"300 K": 0.46, "600 K": 1.6, "900 K": 3.1}}, "undoped_carriers_of_each_sign_per_cm3": {"300 K": 3.8e+18, "600 K": 1.4e+19, "900 K": 3e+19}, "fermi_level_above_the_conduction_band_bottom_eV": {"300 K": [0.04, 0.09, 0.35, null], "600 K": [0.09, 0.11, 0.34, null], "900 K": [0.13, 0.15, 0.33, null]}, "conductivity_mass_in_electron_masses": {"300 K": [0.17, 0.19, 0.28, null], "600 K": [0.21, 0.22, 0.29, null], "900 K": [0.25, 0.25, 0.29, null]}, "seebeck_mass_in_electron_masses": {"300 K": [0.15, 0.16, 0.22, null], "600 K": [0.18, 0.18, 0.23, null], "900 K": [0.2, 0.2, 0.23, null]}, "highest_power_factor_over_relaxation_time_1e10_W_per_m_K2_s": {"300 K": 1.2, "600 K": 3.8, "900 K": 7.1}, "doping_at_that_power_factor_per_cm3": {"300 K": 2e+19, "600 K": 7e+19, "900 K": 1e+20}, "seebeck_coefficient_at_that_power_factor_microvolt_per_K": {"300 K": -71, "600 K": -74, "900 K": -76}, "gap_of_these_bands_eV": 0.0}, "structure": {"cell": {"a": 3.919, "c": 19.175}, "sites": [["Cu", "3a", 0, 0, 0], ["In", "3a", 0, 0, 0.4809], ["S", "3a", 0, 0, 0.3557], ["S", "3a", 0, 0, 0.8745]], "relaxed_in": "r²SCAN", "starting_structure": "a calculated one from the Alexandria database"}, "ground_state": {"method": "r²SCAN", "program": "dft", "energy_above_hull_meV_per_atom": 73, "magnetic_order": "none"}, "notes_on_the_results": {"notes": ["Those differ slightly, which adds to the error of any difference between the runs, and can by itself fail a check.", "HSE06's levels were calculated at every k-point. A rough fit to them, from r²SCAN's bands, served only to choose the first of those k-points.", "The bands have next to no gap or overlap, against an overlap of 0.04 eV in r²SCAN with spin–orbit coupling. A narrow gap or an overlap can change much with the method, and these results with it.", "Within 0.3 eV of their bottom, the conduction bands have minima at Γ (one valley).", "The sums count the calculated bands' states within 1.2 eV of the band edges, with BoltzTraP2's limit on the Fermi function's argument (fd._FD_XMAX) set to 60. For the second set, our script finds the mean squared velocity at each energy in bins of 0.005 meV, on up to eight randomly shifted k-meshes.", "BoltzTraP2 interpolated the bands from 156 k-points that symmetry leaves distinct, and misses further points near the edges by about 1 meV. As a check, the sums were repeated with those further points in the interpolation, and on a coarser mesh of the interpolated bands, each time with other random shifts. That changes the given tables of Seebeck coefficients and conductivities by 1% or less, with a coefficient's size taken as at least 86 μV/K and at most 500.", "If the real crystal has a gap, even HSE06 may leave it too narrow or closed, since the structure was relaxed without one, which can move the bonds that set it.", "The undoped crystal's own electrons and holes change the coefficient by 10 μV/K or more up to 10¹⁹ per cm³ at 300 K, up to 10¹⁹ at 600 K and up to 10¹⁹ at 900 K, and the second set's often at heavier doping and lower temperature too. Those values hang on the gap, and on giving electrons and holes the same relaxation time.", "A null Seebeck coefficient at one doping is where the Fermi level would lie over 0.5 eV beyond the gap, which wasn't calculated.", "The highest power factor is sought among the dopings of 10¹⁷ to 10²¹ per cm³ that give the coefficient the carriers' own sign, and leave the Fermi level within 0.5 eV of the gap. At 300, 600 and 900 K its coefficient is under 100 μV/K in size, so the carriers' own conduction of heat would leave a poor thermoelectric.", "The remaining notes are on the crystal's structure and ground state.", "The crystal lies 73 meV per atom above another structure of this formula, a measured one (COD 9009929) in space group I-42d."]}, "run_times": {"this_property": ["r²SCAN+SOC single point with band energies, 7 runs (4 atoms, 784 k-points): from 5 s (bands at 16 k-points) to 27 s (bands at 109 k-points) on 16 vCPUs, summing to 80 s.", "Gaussian-process model of a hybrid's correction to the bands, 5 runs: 1 to 3 s each on 4 vCPUs (AMD EPYC), summing to 11 s.", "HSE06+SOC single point with band energies, 4 runs (4 atoms, 108 k-points, light settings): from 43 s to 2.0 min (both of those: bands at 20 k-points) on 16 vCPUs, summing to 5.5 min.", "HSE06+SOC single point with band energies, 3 runs (4 atoms, 108 k-points, light settings): from 90 s (bands at 5 k-points) to 58 min (bands at 186 k-points) on 16 vCPUs (Intel Xeon), summing to 62 min.", "BoltzTraP2, band interpolation and Boltzmann transport, 3 runs (4 atoms, 8 bands): from 33 s to 60 s (both of those: 156 irreducible k-points) on 4 vCPUs (AMD EPYC), summing to 2.1 min.", "BoltzTraP2, band interpolation and search for valleys (4 atoms, 8 bands, 156 irreducible k-points): 23 s on 4 vCPUs (AMD EPYC).", "Together these used 18 vCPU-hours."]}}